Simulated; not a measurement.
{"material": "AlN with Ca on 16.7% of the cation sites and Zr on 16.7% of the cation sites, as a (0001) film at -2% biaxial strain", "series": ["AlN with 8 X on cation sites and 8 Zr on cation sites, in a cell of 48 formula units, as a film at -2% strain: the element X changes", "AlN with 8 Ca on cation sites and 8 X on cation sites, in a cell of 48 formula units, as a film at -2% strain: the element X changes", "AlN with n Ca on cation sites and n Zr on cation sites, in a cell of 48 formula units, as a film at -2% strain: the number n changes", "AlN with 8 Ca on cation sites and 8 Zr on cation sites, in a cell of 48 formula units, as a film: the strain changes"], "method": "Plane-wave PAW DFT in our DFT code, with static nuclei, in a neutral periodic cell of 48 formula units, Al32Ca8Zr8N48. Structures were searched with the learned potential PET-MAD, which also proposed the steps, and relaxed on r²SCAN+rVV10's forces at the k-point (¼, ¼, ¼). Values in r²SCAN, PBEsol and LDA are each relaxed again in that functional, on its own lattice, and HSE06's are single points on the r²SCAN+rVV10 structures. Energies, gaps and charges are taken on four k-points that include Γ, after a search for lower electronic states, which also tries spin in the main method, and in the others if the gap is narrow. A gap is between the last filled and the first empty level there, a defect's included. The smooth cutoff is centred at 570 eV, or 510 eV in HSE06. The film is a bulk cell with no surfaces, whose plane is held at this strain from the same composition's stress-free wurtzite phase (positive is tensile). Its height is free. The cations are in one fixed quasi-random arrangement. Coordinations are Hoppe's effective ones, with their weighted bond lengths. The dopants' and vacancies' sites aren't searched again in the reversed state, so it can differ in energy. Uniform reversal is a climbing elastic band on which the columns of atoms along c are held in step. The atoms are otherwise free. A barrier is its top over the starting state. That top wasn't tested for a second unstable direction, so a lower way may lie beside it. The polarisation is half the charge that a reversal moves along c, by Berry phases. Those phases, and the images' and the reversed state's energies, are at (¼, ¼, ¼). The steepest slope is the field along c at which the band's own path would run downhill throughout. Nothing is relaxed in a field, so it only estimates the intrinsic coercive field. Real films switch by nuclei and moving walls, at lower fields. The free path holds no atoms, and its barrier depends on the cell's size. It was searched with PET-MAD, on which its way between the saddles rests. The other methods have only the saddle that is highest in the main one.", "known_errors": ["The checks against measurements give mean differences, for r²SCAN+rVV10 unless another method is named. Our marks were set beforehand. A value's is in brackets, and changes between compositions or stresses have to be within 50% of their size, with 80% going the right way.", "The polarisation, against the remanent one of AlScN, AlBN, AlYN, AlGdN, GaScN and ZnMgO films: 7% off on 15 values (mark 10%); the changes are 37% off; 6 of 6 go the right way. This met our marks.", "The steepest slope of a uniform reversal's energy against its polarisation, in stress-free cells, against alloy films' coercive fields: 4.0 times as large on 9 values (mark 50%). This missed our marks. In clamped AlScN it's 6 times. Films switch by nuclei and moving walls.", "That slope's relative changes, against those of coercive fields: the changes are 39% off; 12 of 14 go the right way. This met our marks.", "Barriers have no measured values. Other dopants weren't checked, nor the effects of vacancies.", "VASP's r²SCAN+rVV10 differs by 1% on 6 barriers (of 228 meV per formula unit on average).", "In undoped crystals, on 24 barriers (of 409 meV per formula unit on average), the differences from the RPA are 3% for r²SCAN+rVV10, 4% for r²SCAN, 8% for PBEsol, 4% for LDA and 2% for HSE06.", "The free path is searched twice, the second time harder, and the lower sound one is kept. ", "Our DFT code warns that the Berry phases' mesh is coarse, but 2×2×4 k-points changed 7 polarisations by 0.2% at most.", "Another quasi-random arrangement of the dopants changed 12 uniform barriers by 4% on average, and 19 meV per formula unit at most."], "starting_state": {"r²SCAN+rVV10": {"a_A": 3.24, "c_A": 5.252, "c_over_a": 1.621, "mean_u": 0.381, "least_and_most_buckling_of_a_column_A": [0.3, 0.8], "volume_per_cation_site_A3": 23.87, "by_element": {"Al": {"coordination": 3.9, "bond_A": 1.898, "bader_charge_e": 2.49}, "Ca": {"coordination": 4.0, "bond_A": 2.263, "bader_charge_e": 1.42}, "Zr": {"coordination": 3.9, "bond_A": 2.056, "bader_charge_e": 2.25}, "N": {"coordination": 3.5, "bond_A": 1.934, "bader_charge_e": -2.27}}, "mean_stress_in_the_plane_GPa": -5.7}, "gap_eV": {"r²SCAN+rVV10": 1.95, "HSE06": 2.7}}, "uniform_reversal": {"by the layered hexagonal structure": {"motion": "Each buckled layer flattens, and buckles the other way.", "barrier_meV_per_formula_unit": {"r²SCAN+rVV10": 425.6, "r²SCAN": 429.5, "PBEsol": 383.9, "LDA": 386.2, "HSE06": 421.7}, "polarisation_uC_per_cm2": {"r²SCAN+rVV10": 122.6, "r²SCAN": 122.4, "PBEsol": 121.9, "LDA": 123.3}, "steepest_slope_as_a_field_there_and_back_MV_per_cm": {"r²SCAN+rVV10": [34.5, 36.8], "r²SCAN": [34.6, 36.3], "PBEsol": [32.8, 33.4], "LDA": [33.2, 34.3]}, "reversed_state's_energy_meV_per_formula_unit": {"r²SCAN+rVV10": -16.4, "r²SCAN": -14.7, "PBEsol": -14.5, "LDA": -16.6}, "r²SCAN+rVV10": {"anions'_mean_travel_against_the_cations_A": 1.236, "effective_charge_of_an_anion_over_that_travel_e": -2.96, "images": {"charge_switched_uC_per_cm2": [0.0, 1.2, 4.2, 13.8, 38.4, 78.2, 122.9, 168.4, 210.3, 234.7, 243.0, 244.6, 245.2], "energy_meV_per_formula_unit": [0.0, 4.6, 20.7, 69.3, 186.9, 353.3, 425.2, 349.1, 162.0, 37.6, -5.7, -13.9, -16.4], "largest_force_left_eV_per_A": 0.07}}, "top": {"r²SCAN+rVV10": {"a_A": 3.24, "c_A": 4.87, "c_over_a": 1.503, "mean_u": 0.4997, "least_and_most_buckling_of_a_column_A": [-0.02, 0.05], "volume_per_cation_site_A3": 22.13, "by_element": {"Al": {"coordination": 3.4, "bond_A": 1.824, "bader_charge_e": 2.5}, "Ca": {"coordination": 4.2, "bond_A": 2.209, "bader_charge_e": 1.39}, "Zr": {"coordination": 4.0, "bond_A": 2.045, "bader_charge_e": 2.29}, "N": {"coordination": 3.0, "bond_A": 1.867, "bader_charge_e": -2.28}}, "mean_stress_in_the_plane_GPa": -28.5}, "gap_eV": {"r²SCAN+rVV10": 1.77, "HSE06": 2.43}}}}, "lowest_free_path_found": {"search": "PET-MAD relaxed 10 paths, towards 1 reversed state. The one that was kept, by its r²SCAN+rVV10 top, began as the route by the layered hexagonal structure, taken by single columns. It has 17 high summits in PET-MAD, of which r²SCAN+rVV10 refined 1.", "barrier_meV_per_formula_unit": {"r²SCAN+rVV10": 37.6, "r²SCAN": 36.8, "PBEsol": 35.8, "LDA": 36.9, "HSE06": 34.4}, "r²SCAN+rVV10": {"barrier_eV_per_cell": 1.8, "barrier_over_the_lowest_uniform_one": 0.09, "columns_at_the_top": {"under a fifth of the way": 4, "on their way": 1, "over four fifths of the way": 19}}, "top": {"r²SCAN+rVV10": {"a_A": 3.24, "c_A": 5.251, "c_over_a": 1.621, "mean_u": 0.5796, "least_and_most_buckling_of_a_column_A": [-0.8, 0.7], "volume_per_cation_site_A3": 23.86, "by_element": {"Al": {"coordination": 3.8, "bond_A": 1.887, "bader_charge_e": 2.49}, "Ca": {"coordination": 4.0, "bond_A": 2.296, "bader_charge_e": 1.44}, "Zr": {"coordination": 4.0, "bond_A": 2.06, "bader_charge_e": 2.27}, "N": {"coordination": 3.4, "bond_A": 1.922, "bader_charge_e": -2.28}}, "mean_stress_in_the_plane_GPa": -7.3}, "gap_eV": {"r²SCAN+rVV10": 1.97, "HSE06": 2.72}}}, "changes": {"from": "AlN with Ca on 16.7% of the cation sites and Zr on 16.7% of the cation sites, as a (0001) film at 0% biaxial strain", "the barrier to uniform reversal by the layered hexagonal structure, in meV per formula unit": {"r²SCAN+rVV10": 118.4, "r²SCAN": 114.9, "PBEsol": 118.0, "LDA": 122.0, "HSE06": 116.6, "methods_agree_on_the_sign": "yes"}, "the barrier on the lowest free path found, in meV per formula unit": {"r²SCAN+rVV10": 4.7, "r²SCAN": 8.8, "PBEsol": 1.5, "LDA": -1.2, "HSE06": 8.8, "methods_agree_on_the_sign": "too close to tell"}, "the polarisation that reverses by the layered hexagonal structure, in μC/cm²": {"r²SCAN+rVV10": 11.5, "r²SCAN": 11.2, "PBEsol": 12.0, "LDA": 12.5, "methods_agree_on_the_sign": "yes"}}, "r²SCAN+rVV10_structure_at_the_top_by_the_layered_hexagonal_structure": {"cell_A": [[9.719, 0.0, 0.0], [0.0, 11.222, 0.0], [0.0, 0.0, 9.741]], "fractional_positions": {"Al": "0.0332 0.0321 0.9993; 0.1630 0.2577 0.9580; 0.0003 0.1669 0.2566; 0.0055 0.0092 0.4458; 0.1643 0.2541 0.4756; 0.9954 0.1740 0.6825; 0.1485 0.4238 0.7018; 0.9792 0.6782 0.2094; 0.1782 0.9388 0.2315; 0.9844 0.5006 0.4616; 0.9737 0.6654 0.7178; 0.1676 0.9290 0.7239; 0.3364 0.1620 0.2382; 0.4933 0.4024 0.2347; 0.5049 0.2435 0.4893; 0.3270 0.5112 0.9576; 0.4980 0.7301 0.9289; 0.5227 0.9230 0.2241; 0.5111 0.7407 0.5107; 0.5393 0.8994 0.7233; 0.8327 0.2451 0.9697; 0.6628 0.1579 0.2324; 0.6897 0.9970 0.4905; 0.8229 0.2438 0.4723; 0.6790 0.1562 0.7265; 0.8367 0.4068 0.7069; 0.6538 0.4865 0.9445; 0.8437 0.9197 0.2446; 0.6687 0.4934 0.4958; 0.8101 0.7496 0.4848; 0.6768 0.6537 0.7246; 0.8709 0.9168 0.6892", "Ca": "0.1684 0.4105 0.2148; 0.3831 0.9910 0.9733; 0.3676 0.9906 0.4804; 0.3161 0.1482 0.7141; 0.4853 0.4122 0.7160; 0.3062 0.6980 0.7265; 0.7289 0.9942 0.9606; 0.7875 0.7713 0.9525", "Zr": "0.9880 0.4950 0.9639; 0.1144 0.7930 0.9631; 0.1392 0.7634 0.4674; 0.4968 0.2489 0.9673; 0.3239 0.6826 0.2021; 0.3289 0.5059 0.4747; 0.8242 0.4052 0.2285; 0.6547 0.6592 0.2183", "N": "0.9978 0.0076 0.2389; 0.1674 0.2240 0.2424; 0.9930 0.1710 0.4697; 0.1432 0.4209 0.4587; 0.0207 0.0192 0.7073; 0.1411 0.2684 0.6919; 0.9998 0.1864 0.9710; 0.1768 0.4188 0.9616; 0.9808 0.5197 0.2002; 0.1347 0.7663 0.2202; 0.9668 0.6577 0.4714; 0.1628 0.9317 0.4289; 0.9865 0.5019 0.7270; 0.1040 0.7788 0.7088; 0.9715 0.6636 0.9573; 0.1830 0.9462 0.0274; 0.3629 0.0004 0.2295; 0.4989 0.2440 0.2140; 0.3348 0.1879 0.4747; 0.5111 0.4067 0.4767; 0.3483 0.9438 0.7219; 0.5183 0.2249 0.7426; 0.3138 0.1759 0.9766; 0.4830 0.4276 0.9667; 0.3571 0.5111 0.2387; 0.4966 0.7681 0.2257; 0.3326 0.6922 0.4603; 0.5572 0.8919 0.5123; 0.2989 0.5107 0.6870; 0.5206 0.7291 0.7171; 0.3183 0.6752 0.9725; 0.5592 0.8774 0.9362; 0.6831 0.9966 0.2383; 0.8312 0.2301 0.2432; 0.6620 0.1585 0.4589; 0.8294 0.4101 0.4640; 0.7049 0.9985 0.7126; 0.8297 0.2477 0.7004; 0.6785 0.1703 0.9992; 0.8083 0.4024 0.9735; 0.6490 0.4801 0.2278; 0.8247 0.7620 0.2288; 0.6589 0.6509 0.4537; 0.8571 0.9129 0.4817; 0.6873 0.4973 0.7127; 0.8179 0.7524 0.6985; 0.6356 0.6360 0.9871; 0.9342 0.9076 0.9529"}}, "run_times": ["one route's r²SCAN+rVV10 relaxations and elastic bands in our DFT code, with starts and steps from PET-MAD (96 atoms): 1,365 s on 8 vCPUs (AMD EPYC 9755).", "a search for paths with PET-MAD, and its r²SCAN+rVV10 saddles in our DFT code, 2 runs (96 atoms): 2,940 to 7,461 s each on 16 vCPUs (AMD EPYC 9755).", "r²SCAN+rVV10 single points in our DFT code, with a search for lower electronic states and Bader charges (96 atoms): 577 s on 8 vCPUs (AMD EPYC 9755).", "the phases, bands and saddle relaxed again in r²SCAN, in our DFT code, with steps from PET-MAD (96 atoms): 765 s on 8 vCPUs (AMD EPYC 9755).", "r²SCAN single points in our DFT code, with a search for lower electronic states (96 atoms): 219 s on 8 vCPUs (AMD EPYC 9755).", "the phases, bands and saddle relaxed again in PBEsol, in our DFT code, with steps from PET-MAD (96 atoms): 769 s on 8 vCPUs (AMD EPYC 9755).", "PBEsol single points in our DFT code, with a search for lower electronic states (96 atoms): 58 s on 8 vCPUs (AMD EPYC 9755).", "the phases, bands and saddle relaxed again in LDA, in our DFT code, with steps from PET-MAD (96 atoms): 686 s on 8 vCPUs (AMD EPYC 9755).", "LDA single points in our DFT code, with a search for lower electronic states (96 atoms): 53 s on 8 vCPUs (AMD EPYC 9755).", "HSE06 single points in our DFT code, with a search for lower electronic states (96 atoms): 27 s on one H100.", "r²SCAN+rVV10 single points in our DFT code, with a search for lower electronic states and Berry phases (96 atoms): 404 s on 8 vCPUs (AMD EPYC 9755).", "r²SCAN single points in our DFT code, with a search for lower electronic states and Berry phases (96 atoms): 453 s on 8 vCPUs (AMD EPYC 9755).", "PBEsol single points in our DFT code, with a search for lower electronic states and Berry phases (96 atoms): 146 s on 8 vCPUs (AMD EPYC 9755).", "LDA single points in our DFT code, with a search for lower electronic states and Berry phases (96 atoms): 165 s on 8 vCPUs (AMD EPYC 9755)."]}